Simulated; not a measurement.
{"formula": "Zn2Mn9O13", "space_group": "P-1", "property": "magnetic ground state among collinear orders", "method": {"name": "r²SCAN+U (U = 1.7 eV on Mn)", "program": "dft", "known_error": "On oxides and halides with a U in our tests, it told rightly whether a magnet has a net moment or is an antiferromagnet in 158 of 184, missed measured ordered moments by 0.3 μB on average, and gave an order to 10 of 11 that really have none. Its competing phases and elements may have used any of our builds. Put on one zero, their energies agreed within 0.13 meV per atom in nine of ten, but about one magnetic run in fifty ended in another state."}, "notes": ["The moments are spins alone, and a site's is that within a sphere whose radius is about 0.4 of its atom's shortest bond.", "A label such as Mn1 counts that element's sites, in the structure's order.", "In our tests on oxides, the gap in r²SCAN with a U missed measured ones by 0.5 eV on average, and was about as often too wide as too narrow."], "caution": "Some of these results are doubtful; see the notes after them.", "values": {"magnetic_order": "antiferromagnetic", "kind_of_order_is_decided_in_this_method": true, "net_moment_μB_per_formula_unit": 0.0, "site_moments_μB": {"Mn1": [3.42, -3.42], "Mn2": [3.29, -3.29], "Mn3": [3.71, -3.71], "Mn4": [4.02, -4.02], "Mn5": [4.04, -4.04], "O4": [0.08, -0.08], "O6": [0.1, -0.1]}, "list_of_orders": [{"order": "the ground state's order (spins opposed in all of the Mn2–Mn2 pairs at 2.86 Å, none of the Mn1–Mn3 pairs at 2.95 Å, all at 3.16 Å, all of the Mn4–Mn5 pairs at 3.23 Å, all of the Mn3–Mn4 pairs at 3.73 Å, all of the Mn2–Mn2 pairs at 3.81 Å and all of the Mn5–Mn5 pairs at 4.92 Å)", "energy_meV_per_magnetic_atom": -63}, {"order": "spins opposed in none of the Mn2–Mn2 pairs at 2.86 Å, none of the Mn1–Mn3 pairs at 2.95 Å, all at 3.16 Å, all of the Mn4–Mn5 pairs at 3.23 Å, all of the Mn3–Mn4 pairs at 3.73 Å, none of the Mn2–Mn2 pairs at 3.81 Å and none of the Mn5–Mn5 pairs at 4.92 Å", "energy_meV_per_magnetic_atom": -57}, {"order": "spins opposed in none of the Mn2–Mn2 pairs at 2.86 Å, none of the Mn1–Mn3 pairs at 2.95 Å, none at 3.16 Å, all of the Mn4–Mn5 pairs at 3.23 Å, all of the Mn3–Mn4 pairs at 3.73 Å, none of the Mn2–Mn2 pairs at 3.81 Å and none of the Mn5–Mn5 pairs at 4.92 Å", "energy_meV_per_magnetic_atom": -35}, {"order": "spins opposed in all of the Mn2–Mn2 pairs at 2.86 Å, all of the Mn1–Mn3 pairs at 2.95 Å, all at 3.16 Å, half of the Mn4–Mn5 pairs at 3.23 Å, all of the Mn3–Mn4 pairs at 3.73 Å, all of the Mn2–Mn2 pairs at 3.81 Å and all of the Mn5–Mn5 pairs at 4.92 Å", "energy_meV_per_magnetic_atom": -30}, {"order": "parallel spins", "energy_meV_per_magnetic_atom": 0}]}, "structure": {"cell": {"a": 3.209, "b": 4.966, "c": 17.709, "alpha": 97.74, "beta": 94.74, "gamma": 93.18}, "sites": [["Zn", "2i", -0.1973, 0.5216, 0.2735], ["Mn", "1a", 0, 0, 0], ["Mn", "2i", 0.2013, 0.302, 0.5391], ["Mn", "2i", 0.3578, 0.5281, 0.9148], ["Mn", "2i", 0.2592, -0.0169, 0.1829], ["Mn", "2i", 0.324, 0.0856, 0.3677], ["O", "1f", 0.5, 0, 0.5], ["O", "2i", 0.2008, 0.1837, 0.6381], ["O", "2i", 0.2658, 0.279, 0.8164], ["O", "2i", 0.094, 0.2187, 0.1003], ["O", "2i", 0.1847, 0.4271, 0.4403], ["O", "2i", 0.3886, 0.7374, 0.0241], ["O", "2i", 0.2822, 0.2884, 0.2741]], "relaxed_in": "r²SCAN+U (U = 1.7 eV on Mn)", "starting_structure": "a calculated one from the Materials Project"}, "ground_state": {"method": "r²SCAN+U", "program": "dft", "energy_above_hull_meV_per_atom": 35}, "notes_on_the_results": {"notes": ["By their coarse meshes of k-points, the list's energies can be several meV off.", "The crystal's relaxation moved far from the starting structure.", "Spins are opposed in all of the Mn2–Mn2 pairs at 2.86 Å and in none of the Mn1–Mn3 pairs at 2.95 Å. The pairs that O bridges at over 140° are Mn–O–Mn at 3.81 Å (146 to 180°), 1/5 opposed; and Mn–O–Mn at 4.92 Å (180°), all opposed.", "This is the lowest state found from 69 collinear starts. The list's distances and energies, per Mn, are from rougher runs with fewer k-points, on one structure close to the final one. With the two compared states relaxed and with the full k-points, this state lies 48 meV per Mn below parallel spins. The list leaves out further states, from −22 up.", "The electrons with a U may settle in several states, and this is the lowest that a search found in this cell."]}}